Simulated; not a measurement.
{"step": "AlClI2* → AlClI* + I*", "face": "Al₃Sc(111)", "about": "Part of a network of reactions for the thermal atomic layer deposition of Al3Sc on itself. The slab was cut from the crystal at rev-vdW-DF2's lattice (a = 4.094 Å), and is 7.3 Å thick, with its lowest 50% of atoms held and Al and Sc outermost. In rev-vdW-DF2 it had the lowest surface energy of 9 endings of 5 low-index faces that aren't polar, each in its smallest cell, at chemical potentials midway between those of the film's equilibria with its two neighbouring solids. In rev-vdW-DF2's tests of this slab with Cl, CO and an adatom, a finer k-mesh than the energies' moved an energy of adsorption by up to 0.03 eV (2.3%), a wider cell (where the site was the same) by 0.04 eV (2.8%), and more held layers by 0.11 eV (7.6%), where the percentages are of those energies' mean size.", "method": "Plane-wave PAW DFT in our DFT code. rev-vdW-DF2 made the structures and vibrations, from starts that learned potentials proposed, and r²SCAN+rVV10, optB88-vdW and RPBE are single points on those structures. optB88-vdW is close kin to rev-vdW-DF2, so their agreement shows little, and RPBE has no dispersion, so it binds large fragments too weakly. A star marks what is adsorbed. Each fragment is alone in its cell on a clean face, where a film that grows is crowded and rough. Energies are electronic, with no zero-point energy unless they say so. The slab is Al48Sc16, with its lowest 32 atoms held, in a cell of 1.16 nm² by 25 Å, with a dipole correction. Its k-mesh is 2×2 shifted for structures and 3×3 shifted for energies, which are extrapolated from a Gaussian smearing of 0.2 eV. Each energy had a search for lower electronic states. rev-vdW-DF2's also tested for a magnet, and the other methods have spin only where it found one. Wavenumbers are with the slab held still, so by the reduced mass the stretch of a bond to one of its atoms is too low, by up to about half where that atom is much the lighter. Reactants and products are each at their lowest found, and apart, from runs that aren't among those timed here. Free molecules and solids were relaxed in rev-vdW-DF2 too, in cells and meshes of their own, and each method has one cutoff for them and the slab. Atoms count as bonded within 1.22 times the sum of their covalent radii plus 0.1 Å, and hollows of different stacking aren't told apart.", "search": "The learned potential PET-MAD began 18 scans and 40 guesses with the bonds half made, and refined the lowest, which it also tried at 24 other places. Another learned potential climbed from 32 copies of the lowest tops. DFT tried 4 of the lowest paths, and a lower one may exist. Moves between sites and conformers are taken to be faster than the step. One calculator jumped between all these structures, which is the likely cause of any warning on its trajectory's energy.", "known_errors": ["Against 15 barriers of small molecules on Ru, Rh, Ir and NiAl, derived from measurements (three are those of functionals that match molecular beams, one of them RPBE), the mean absolute error was 0.41 eV (46% of the mean size) in rev-vdW-DF2, 0.50 (55%) in r²SCAN+rVV10, 0.35 (39%) in optB88-vdW and 0.16 (18%) in RPBE. On average rev-vdW-DF2 put the 7 from the gas 0.56 eV (77%) too low, the 5 splittings on the surface 0.29 eV (31%) too low and the 3 recombinations 0.28 eV (22%) too high. In rev-vdW-DF2, 29 differences between them of over 0.2 eV (0.87 on average) were 58% off, and 86% had the right sign. So rev-vdW-DF2 missed our pass mark (0.2 eV and 25%, with differences under 50% off and 85% right in sign). RPBE met it. Trends between faces are barely tested. No measured case had a halogen, a precursor or a large ligand, or was on Mo or a silicide.", "In all 26 whole reactions that were checked against tabulated enthalpies (of metal halides, carbonyls and RuO₄), all four methods put the way from the gaseous precursor to the film too far uphill, by a mean 1.6 to 1.9 eV a molecule (47% to 57% of the mean size). Their spread doesn't show this error, and how it's shared among the steps is unknown.", "A random 162 steps were searched again on PET-MAD alone, about three times as hard and from another seed. In rev-vdW-DF2 its top was over 0.1 eV lower (about 14% of a typical barrier) in 24, and that much higher in 11. Only 10 of the lower ones were converged saddles that lead to the products, and those were at most 0.5 eV lower.", "As a test of the program alone, VASP made r²SCAN+rVV10 single points on the same structures for 1099 steps of smaller fragments without spin. Its barriers differed from our DFT code's by a mean 0.004 eV (0.6% of their mean size), and by at most 0.03."], "outcome": "The top is a saddle that was converged on DFT's forces, with a negative curvature along its mode. DFT relaxations from its two sides gave the structures before and after it. Those could stop at 0.05 eV/Å, so either may be a shelf and no true minimum.", "top_above_the_reactants_eV": {"rev-vdW-DF2": 0.07, "r²SCAN+rVV10": 0.07, "optB88-vdW": 0.1, "RPBE": 0.02, "range": "0.08 eV, of values near zero (0.03 eV without RPBE)"}, "top_above_the_free_molecule_eV": {"rev-vdW-DF2": -2.25, "r²SCAN+rVV10": -2.27, "optB88-vdW": -2.25, "RPBE": -1.15, "range": "1.12 eV, 57% of their mean size (0.02 eV without RPBE)", "signs": "agree"}, "reaction_energy_eV": {"rev-vdW-DF2": -0.12, "r²SCAN+rVV10": -0.18, "optB88-vdW": -0.1, "RPBE": -0.26, "range": "0.16 eV, 97% of their mean size (0.08 eV without RPBE)", "signs": "agree"}, "rates": {"about": "By transition-state theory, at kT/h over the highest in free energy of the top and the two sides, with no tunnelling, diffusion or count of equivalent paths. Where two fragments meet, a constant is per site, and is to be multiplied by both coverages. The adsorbate's atoms vibrate harmonically on a rigid slab, with imaginary modes and those under 50 cm⁻¹ raised to that, which understates the entropy of what is loosely bound.", "°C": [200, 300, 400], "forward": {"rev-vdW-DF2_zero_point_change_to_the_top_eV": -0.01, "rev-vdW-DF2_prefactor_over_the_top_at_300_°C_per_s": "4.3e+12", "log10_rate_constant_per_s": {"rev-vdW-DF2": [11.9, 12.0, 12.1], "r²SCAN+rVV10": [11.9, 12.1, 12.2], "optB88-vdW": [11.7, 11.9, 12.0], "RPBE": [12.5, 12.6, 12.6], "range": [0.8, 0.7, 0.6], "range_without_RPBE": [0.2, 0.2, 0.2]}}, "backward": {"rev-vdW-DF2_zero_point_change_to_the_top_eV": -0.01, "rev-vdW-DF2_prefactor_over_the_top_at_300_°C_per_s": "2.6e+12", "log10_rate_constant_per_s": {"rev-vdW-DF2": [10.4, 10.7, 11.0], "r²SCAN+rVV10": [9.8, 10.3, 10.6], "optB88-vdW": [10.3, 10.7, 11.0], "RPBE": [9.5, 10.0, 10.4], "range": [0.9, 0.7, 0.6], "range_without_RPBE": [0.6, 0.4, 0.4]}}, "from_the_gas": {"about": "Of an ideal gas that is trapped at every collision, and then either leaves or takes this step, on 15 sites a nm².", "collisions_per_site_and_s_at_10_Pa": [4500.0, 4100.0, 3800.0], "log10_chance_per_collision": {"rev-vdW-DF2": [0.0, 0.0, 0.0], "r²SCAN+rVV10": [0.0, 0.0, 0.0], "optB88-vdW": [0.0, 0.0, 0.0], "RPBE": [0.0, 0.0, 0.0], "range": [0.0, 0.0, 0.0], "range_without_RPBE": [0.0, 0.0, 0.0]}}}, "in_rev-vdW-DF2": {"apart": {"AlClI2*": "Al to 2 Al and 1 Sc; Cl to 1 Sc; I to 1 Sc (×2)", "AlClI*": "Al to 2 Al and 1 Sc; I to 1 Sc", "I*": "I to 2 Al and 1 Sc"}, "along_the_path": {"before": {"eV_against_the_top_on_the_structures_mesh": -0.07, "parting_Al1–I4_Å": 2.81, "bonded": "Al to 2 Al and 1 Sc; I to 1 Sc (×2)"}, "top": {"eV_against_the_top_on_the_structures_mesh": 0.0, "parting_Al1–I4_Å": 3.4, "bonded": "Al to 1 Al and 1 Sc; I to 1 Sc; I to 2 Al and 1 Sc"}, "after": {"eV_against_the_top_on_the_structures_mesh": -0.21, "parting_Al1–I4_Å": 4.57, "bonded": "Al to 2 Al and 1 Sc; I to 1 Sc; I to 2 Al and 1 Sc"}}, "at_the_top": {"bonds_to_the_slab_Å": {"Al1–Al(s)": [2.58], "Al1–Sc(s)": [2.92], "I3–Sc(s)": [3.11], "I4–Sc(s)": [2.94], "I4–Al(s)": [3.01, 3.12]}, "own_bonds_Å": {"Al1–Cl2": 2.12, "Al1–I3": 2.64}, "bader_charge_e": -1.17, "bader_charges_e": {"Al1": 0.94, "Cl2": -0.81, "I3": -0.68, "I4": -0.62}, "work_function_eV": {"clean": 4.43, "with_it": 4.84}, "d_band_centre_of_the_bonded_atoms_when_clean_eV": 1.95, "largest_move_of_a_slab_atom_Å": 0.19, "wavenumbers_cm-1": "64i 24 29 31 45 63 66 80 102 149 276 504", "structure_Å": "Al1 0.00 0.00 2.16; Cl2 1.15 -0.59 3.84; I3 -2.52 0.26 2.90; I4 1.14 3.20 2.37; Sc(s) -1.84 -0.14 -0.11; Al(s) 1.13 -0.16 -0.16; Sc(s) 1.07 4.83 -0.08; Al(s) -0.49 2.36 -0.16; Al(s) 2.63 2.32 -0.09"}}, "notes": ["No barrier was sought between the gas and its adsorbed state."], "run_times": ["a search for a fragment's poses with the learned potential PET-MAD (68 atoms): 441 s on 16 vCPUs (AMD EPYC).", "a search for a step's saddles with the learned potential PET-MAD (68 atoms): 617 s on 16 vCPUs (AMD EPYC).", "rev-vdW-DF2 search for a saddle and its ends in our DFT code, with the learned potential PET-MAD choosing the steps, 2 runs (68 atoms): 236 to 651 s each on 16 vCPUs (AMD EPYC, Intel Xeon).", "rev-vdW-DF2 relaxation of a slab in our DFT code (64 atoms): 17 s on 16 vCPUs (AMD EPYC).", "rev-vdW-DF2 single point on a slab in our DFT code, with a search for lower electronic states, 3 runs (64 to 68 atoms): 14 to 243 s each on 16 vCPUs (AMD EPYC).", "r²SCAN+rVV10 single point on a slab in our DFT code, with a search for lower electronic states, 2 runs (64 to 68 atoms): 59 to 108 s each on 16 vCPUs (AMD EPYC).", "optB88-vdW single point on a slab in our DFT code, with a search for lower electronic states, 2 runs (64 to 68 atoms): 23 to 35 s each on 16 vCPUs (AMD EPYC).", "RPBE single point on a slab in our DFT code, with a search for lower electronic states, 2 runs (64 to 68 atoms): 12 to 33 s each on 16 vCPUs (AMD EPYC, Intel Xeon).", "searches for saddles and their ends with a learned potential, and not DFT (68 atoms): 15 s on one shared H100.", "rev-vdW-DF2 force constants of an adsorbate by finite differences in our DFT code (68 atoms): 219 s on 16 vCPUs (AMD EPYC)."]}